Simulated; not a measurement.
{"formula": "KAuPuS3", "space_group": "Cmcm", "property": "relaxed structure and formation energy", "method": {"name": "r²SCAN+rVV10", "program": "dft", "known_error": "On compounds of Pa to Cm in our tests, with or without rVV10, it missed over 50 measured formation enthalpies by 0.07 to 0.08 eV per atom and 147 volumes by 2.2% on average."}, "notes": ["A learned potential took the relaxation's first steps, and DFT finished it. No distortion of lower symmetry was looked for, except any that an order of spins or orbitals brings, so the crystal may be unstable against one.", "The values with spin–orbit coupling rest on a further run, with no atom moved and the spins started along c. All the others leave it out. With Pa to Cm we haven't tested the coupling's effect on the formation energy against measurement, and it can differ much between functionals and between programs.", "The hull is built from a list of measured and predicted phases of these elements, in the same method. Most of those were relaxed by a learned potential and then loosely by DFT, which in a few left the potential's cell as it was.", "In our tests the cohesive energies of 22 transition metals missed by 0.4 eV per atom on average, and a compound carries its elements' errors in proportion.", "In our tests the cohesive energies of Th to Cm missed by up to 1 eV per atom.", "The density takes Pu's mass number as 244.", "A label such as S1 counts that element's sites, in the structure's order.", "The formation energy is relative to bcc K, fcc Au, distorted δ-Pu (not its usual form, antiferromagnetic in r²SCAN+rVV10, unlike the real metal) and orthorhombic S₈.", "Our list of phases has no other structure of this formula, so none was compared.", "A partly filled 5f shell has several states in r²SCAN, and a calculation can end in one that is up to 0.1 eV per atom above the lowest, with another gap and another ranking of the magnetic orders.", "The moments on plutonium are the spins alone, without the orbital moment, which opposes the spin and is usually as large or larger. The real moments on plutonium, and their order, may be quite different, or they may vanish. With five 5f electrons plutonium's real moment is about 1 μB at most, and with six it is zero, so a larger spin here doesn't mean a larger real moment.", "Plutonium has no stable isotope, so this crystal is radioactive.", "r²SCAN+rVV10 can choose the wrong magnetic order, or give one to a crystal that really has none."], "caution": "Some of these results are doubtful; see the notes after them.", "structure": {"cell": {"a": 4.083, "b": 13.878, "c": 10.33}, "sites": [["K", "4c", 0, 0.2654, 0.25], ["Au", "4c", 0, 0.5686, 0.25], ["Pu", "4a", 0, 0, 0], ["S", "4c", 0, 0.9418, 0.25], ["S", "8f", 0, 0.3725, 0.5347]], "relaxed_in": "r²SCAN+rVV10", "before_relaxation": {"source": "a calculated one from the Alexandria database", "space_group": "Cmcm", "cell": {"a": 4.102, "b": 14.418, "c": 10.318}, "sites": [["K", "4c", 0, 0.2673, 0.25], ["Au", "4c", 0, 0.5682, 0.25], ["Pu", "4a", 0, 0, 0], ["S", "4c", 0, 0.9448, 0.25], ["S", "8f", 0, 0.377, 0.532]]}}, "values": {"formation_energy_eV_per_atom": -1.357, "energy_above_hull_meV_per_atom": 5, "cohesive_energy_eV_per_atom": 4.3, "band_gap_eV": 0.3, "gap_is_direct": false, "least_direct_gap_eV": 0.6, "density_g_per_cm3": 6.54, "volume_Å3_per_atom": 24.39, "magnetic_order": "antiferromagnetic", "kind_of_order_is_decided_in_this_method": false, "net_moment_μB_per_formula_unit": 0.0, "formation_energy_with_spin_orbit_eV_per_atom": -1.362, "band_gap_with_spin_orbit_eV": 0.26, "dimensions_of_bonding": 3, "is_polar": false, "nearest_neighbours_Å": {"Au–S": 2.37, "Pu–S": 2.71, "K–S": 3.19}, "neighbours": {"K": "8 S (2 at 3.19, 2 at 3.29 and 4 at 3.58 Å) and 2 Au at 3.41 Å", "Au": "4 S (2 at 2.37 and 2 at 2.69 Å, the nearest two 140° apart) [AuS₄, with angles of 99, 103 and 140°]", "Pu": "6 S (2 at 2.71 and 4 at 2.73 Å) [PuS₆ octahedron, angles 83 to 97°]", "S1": "2 Au at 2.69 Å, 2 Pu at 2.71 Å and 2 K at 3.19 Å", "S2": "1 Au at 2.37 Å, 2 Pu at 2.73 Å and 3 K (1 at 3.29 and 2 at 3.58 Å)"}, "shortest_distances_of_other_pairs_Å": {"Au–Pu": 3.43}, "lowest_mixture_of_other_formulas": [{"formula": "KPu2S6", "space_group": "Immm", "share_of_atoms": 0.462, "formation_energy_eV_per_atom": -1.563, "structure_is_by_analogy": true}, {"formula": "KPuS2", "space_group": "R-3m", "share_of_atoms": 0.256, "formation_energy_eV_per_atom": -1.972, "structure_is_by_analogy": true}, {"formula": "K4Au6S5", "space_group": "P-62c", "share_of_atoms": 0.192, "formation_energy_eV_per_atom": -0.705, "structure_is_from": "the Materials Project"}, {"formula": "Au", "share_of_atoms": 0.09}], "energy_above_that_mixture_meV_per_atom": 5}, "notes_on_the_results": {"notes": ["Through its 4 S, Au shares edges with 4 Pu, and corners with 2 Au (Au–S–Au 99°). Through its 6 S, Pu shares edges with 4 Au and 2 Pu, and corners with 2 Pu (Pu–S–Pu 145°). That count leaves out K.", "The magnetic order is undecided, since the lowest states are too close to rank with confidence.", "Its gap is called direct or indirect in the zone of the magnetic cell, which is twice as large as the crystal's primitive cell and folds its bands. r²SCAN puts the filled 5f levels of plutonium too high and the empty ones too low, so the real gap may be much wider than r²SCAN's.", "Spin–orbit coupling changes the gap by at most a third, and on average narrows the direct gaps by under a third of the least one, so the bands are taken not to be inverted by it."]}, "run_times": {"relaxation_and_ground_state": ["The learned potential PET-OMat, first guess at the structure, which DFT may not use (12 atoms): 10 s on 4 vCPUs (Intel Xeon).", "r²SCAN+rVV10 single point, 2 runs (12 atoms, spin-polarised): 55 s (80 k-points, light settings) and 2.2 min (48 k-points) on 4 vCPUs.", "r²SCAN+rVV10 single point, 14 runs (spin-polarised): from 31 s (24 atoms, 40 k-points, light settings) to 2.0 min (48 atoms, 36 k-points, light settings) on 16 vCPUs, summing to 13 min.", "r²SCAN+rVV10 relaxation (12 atoms, 81 k-points, spin-polarised, 9 steps): 3.9 min on 16 vCPUs (Intel Xeon).", "r²SCAN+rVV10 single point with band energies, 3 runs (24 atoms, spin-polarised): from 53 s (20 k-points, bands at 13 k-points) to 2.3 min (72 k-points, bands at 21 k-points) on 16 vCPUs (Intel Xeon), summing to 5.3 min.", "r²SCAN+rVV10+SOC single point with band energies, 2 runs (24 atoms, 20 k-points): 16 min (bands at 13 k-points) and 69 min (with a search for the band edges over many further k-points) on 16 vCPUs (Intel Xeon).", "Together these used 29 vCPU-hours."]}}